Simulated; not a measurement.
{"formula": "MgAu2ZnGa", "space_group": "P3m1", "property": "orbital make-up of the electronic states", "method": {"name": "r²SCAN, with Löwdin's projections of the states", "program": "our DFT code", "known_error": "In our tests on 61 crystals, our DFT code and VASP agreed within 0.05 eV on a centre and 1 point on a share nine times in ten, but another choice of orbitals often changes a share by 10 to 60% of itself, and typically moves a centre by 0.1 eV, or by 0.3 for an early metal's d and 0.7 for a metal's p."}, "notes": ["Our DFT code projects the states on free atoms' orbitals, made orthogonal by Löwdin's method, and our own script averages over energy, so counts and shares are approximate.", "A shell's centre is the mean energy of the middle 80% of its filled states, over all its element's atoms, and its marks are the means around their 10% and 90% points. Its count includes its share of the bonds, so a formally empty shell has one too.", "In our tests against measurement (in arXiv:1505.05245 and arXiv:2007.11150), r²SCAN put the d states of Zn and Cd 1.6 to 3.2 eV too high.", "Energies are from the Fermi level, and states are counted down to −12 eV, or −17 for Zn 3d, Ga 4s and Ga 4p. A shell may have gaps between its marks, so its centre is a mean and needn't be a level. Weight in a distant band can pull a mark far out, and the centre too.", "Densities of states are of both spins, and are converged to about 5%, except beside narrow peaks and in dips. Those at the Fermi level are averaged over about 0.1 eV, so beside a steep edge they take in its tail.", "These states are calculated without spin–orbit coupling, which would split Au 5d."], "caution": "Some of these results are doubtful; see the notes after them.", "values": {"filled_shells": {"Au 5d": {"electrons_per_atom": 9.7, "centre_eV": -5.34, "lower_mark_eV": -6.8, "upper_mark_eV": -4.1}, "Zn 3d": {"electrons_per_atom": 10.0, "centre_eV": -7.5, "lower_mark_eV": -7.8, "upper_mark_eV": -6.5}, "Ga 4s": {"electrons_per_atom": 1.5, "centre_eV": -6.52, "lower_mark_eV": -9.3, "upper_mark_eV": -1.7}, "Ga 4p": {"electrons_per_atom": 2.8, "centre_eV": -3.39, "lower_mark_eV": -7.2, "upper_mark_eV": -0.6}}, "states_at_the_fermi_level_per_eV_per_atom": 0.22, "mean_states_per_eV_per_atom_in_ranges_from_the_fermi_level": {"−1.5 to 0 eV": 0.3, "−0.3 to 0 eV": 0.22, "0 to 0.3 eV": 0.21, "0 to 1.5 eV": 0.2}, "shares_at_the_fermi_level_percent": {"Ga 4p": 38, "Au 5d": 9, "Ga 4s": 5, "the rest": 48}, "states_at_the_fermi_level_per_eV_per_atom_of_its_element": {"Au 5d": 0.05, "Zn 3d": 0.005, "Ga 4s": 0.052, "Ga 4p": 0.42}}, "structure": {"cell": {"a": 4.493, "c": 5.201}, "sites": [["Mg", "1a", 0, 0, 0], ["Au", "1b", "1/3", "2/3", 0.1688], ["Au", "1c", "2/3", "1/3", 0.8339], ["Zn", "1b", "1/3", "2/3", 0.6564], ["Ga", "1c", "2/3", "1/3", 0.3504]], "relaxed_in": "r²SCAN", "starting_structure": "a calculated one from the Alexandria database"}, "ground_state": {"method": "r²SCAN", "program": "our DFT code", "energy_above_hull_meV_per_atom": 7, "magnetic_order": "none"}, "notes_on_the_results": {"notes": ["Within 1.5 eV of the Fermi level the density of states, per eV and atom and averaged over about 0.1 eV, is highest (0.36) at −0.75 eV. Within 1.5 eV of the Fermi level it is lowest (0.16) at +0.90 eV.", "The rest of the states lies in shells that aren't named, such as most elements' outer s, or in no orbital, as between the atoms. At the Fermi level it is so large that the named shells are a poor description. Most metals' empty p shells aren't projected on, so their neighbours' counts and shares take in part of that weight."]}, "run_times": {"this_property": ["Our DFT code, r²SCAN single point with density of states (5 atoms, 567 k-points, 3,757-point k-mesh for the density of states): 44 s on 4 vCPUs (AMD EPYC)."]}}